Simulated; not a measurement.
{"molecule": "Pd(PF3)", "what": "The cross section and rate for the ionisation of (trifluorophosphine)palladium by electrons, with its polarisability, in the gas", "formula": "F3PPd", "ligands": {"PF3": "trifluorophosphine"}, "about": "Each species is calculated as one molecule in vacuum, in its lowest form found. Molecules are chosen to fill series, and some have never been made.", "series": ["The ions of M(PF3), in the gas", "The ions of PdL (L neutral), in the gas", "The ions of Pd(PF3)ₙ, in the gas"], "method": {"structure": "The lowest form found of the neutral, a singlet, from starts that the learned potential OrbMol-v2 proposed. It was relaxed in ωB97X-D3(BJ), in PySCF.", "cross_section": "The binary-encounter-Bethe (BEB) model of Kim and Rudd (Phys. Rev. A 50, 3954), a formula with no fitted constant, on the binding and kinetic energies of Hartree–Fock orbitals from PySCF 2.15.1. Those are in def2-TZVP. The level with the largest share (98%) of the orbital that ωB97X-D3(BJ)'s ion lacks is moved to ωB97M-V's vertical ionisation energy, as is any that lies above that, and the others keep Hartree–Fock's energies, which are often too deep. The rates depend strongly on those levels, so they're rougher than the peak. It's the total over all the ions that a collision gives, but leaves out excitation followed by autoionisation. Orbitals of like energies are listed together. Atoms beyond Ne have that basis uncontracted, and SBKJC core potentials, after Huo and Kim (Chem. Phys. Lett. 319, 576). Ionisation from those cores is left out.", "on_G₀W₀'s_levels": "The same sum, on ωB97X-D3(BJ)'s orbitals in that basis, with their binding energies from PySCF's G₀W₀ (density-fitted, by analytic continuation), and with no level moved. Each estimates a band of the photoelectron spectrum, without spin–orbit coupling, though beyond about 20 eV a real band often breaks up into satellites. Levels that DFT puts deeper than 40 eV only keep DFT's energies, and are marked so. A level's make-up is Löwdin's, in the free atoms' orbitals.", "dipole_and_polarisability": "ωB97M-V without its VV10 term, in PySCF, with all electrons in x2c-TZVPPall and diffuse functions. The polarisability is the electronic part alone, from the dipole in small static fields."}, "checks_against_measurements": ["On 1 measured peak cross section of a transition metal's compound, BEB on Hartree–Fock's levels is off by 0.30 Å² (2.0%), but that is too few to judge. BEB on G₀W₀'s levels is off by 9.7%.", "The rates, and the cross sections away from the peak, aren't checked.", "On 23 measured first photoelectron bands of transition metals' compounds (mostly closed shells), G₀W₀ is off by a mean of 0.25 eV (2.6%) and at most 0.7 eV, which passes the limit of 5% that was set beforehand. Their deeper levels aren't checked.", "On 16 measured polarisabilities (of hydrides, halides, three metallocenes and OsO4), ωB97M-V is off by a mean of 0.31 Å³ (3.6%), which passes the limit of 6% that was set beforehand, as do its trends. It had no case like this one, so this counts as unchecked."], "vertical_ionisation_energy_eV": {"ωB97M-V": 8.76, "PBE0-D3(BJ)": 8.77, "r²SCAN-D4": 8.8, "B2GP-PLYP-D3(BJ)": 9.02, "CCSD(T)": 8.94}, "Hartree–Fock_orbitals_[binding_eV,kinetic_eV,electrons]": [[9.2, 61.6, 2, "moved to the ionisation energy"], [10.9, 81.0, 4], [11.2, 75.6, 4], [15.0, 57.8, 2], [17.8, 90.8, 2], [18.2, 88.5, 4], [19.4, 81.6, 4], [20.7, 68.1, 2], [21.2, 74.9, 4], [24.8, 62.7, 2], [44.2, 104.8, 4], [45.7, 92.8, 2], [67.5, 69.9, 6], [106.7, 44.4, 2], [716.4, 1013.4, 6]], "BEB_cross_section_Å²": {"10 eV": 0.144, "12 eV": 0.594, "15 eV": 1.61, "20 eV": 3.26, "30 eV": 6.37, "50 eV": 9.46, "70 eV": 10.6, "100 eV": 11.0, "200 eV": 9.69, "500 eV": 6.24, "1000 eV": 3.93}, "its_peak": {"eV": 98, "Å²": 11.0}, "BEB_rate_coefficient_for_Maxwellian_electrons_m³_per_s": {"kT = 2 eV": {"value": 3e-16, "with_the_methods'_highest_and_lowest_ionisation_energies": [2.8e-16, 3e-16]}, "kT = 3 eV": {"value": 2.2e-15, "with_the_methods'_highest_and_lowest_ionisation_energies": [2.1e-15, 2.2e-15]}, "kT = 5 eV": {"value": 1.3e-14, "with_the_methods'_highest_and_lowest_ionisation_energies": [1.3e-14, 1.3e-14]}, "kT = 10 eV": {"value": 6.6e-14, "with_the_methods'_highest_and_lowest_ionisation_energies": [6.5e-14, 6.6e-14]}}, "on_G₀W₀'s_levels": {"G₀W₀_levels_[binding_eV,kinetic_eV,electrons,make-up]": [[8.6, 63.0, 2, "59% Pd 4d"], [9.3, 80.3, 4, "100% Pd 4d"], [10.0, 75.6, 4, "93% Pd 4d"], [13.6, 63.8, 2, "36% F 2p, 32% Pd 4d"], [15.4, 92.9, 2, "100% F 2p"], [15.8, 89.0, 4, "97% F 2p"], [17.0, 81.8, 4, "98% F 2p"], [18.2, 62.5, 2, "72% F 2p"], [19.0, 75.6, 4, "83% F 2p"], [22.2, 62.6, 2, "57% F 2p, 25% P 3s"], [37.8, 105.5, 4, "88% F 2s"], [39.3, 90.2, 2, "75% F 2s"], [59.3, 70.5, 6, "100% Pd 4p", "DFT's"], [94.5, 45.2, 2, "99% Pd 4s", "DFT's"], [674.5, 1012.8, 6, "100% F 1s", "DFT's"]], "BEB_cross_section_Å²": {"10 eV": 0.286, "12 eV": 1.17, "15 eV": 2.45, "20 eV": 4.7, "30 eV": 8.36, "50 eV": 11.7, "70 eV": 12.9, "100 eV": 13.2, "200 eV": 11.4, "500 eV": 7.25, "1000 eV": 4.54}, "its_peak": {"eV": 92, "Å²": 13.2}, "BEB_rate_coefficient_for_Maxwellian_electrons_m³_per_s": {"kT = 2 eV": 5.3e-16, "kT = 3 eV": 3.5e-15, "kT = 5 eV": 1.9e-14, "kT = 10 eV": 8.9e-14}, "agreement": "Its first level, at 8.58 eV, is 2% below ωB97M-V's vertical ionisation energy without its spin–orbit shift. Its peak is 20% above that on Hartree–Fock's levels, and its rate at kT = 3 eV is 59% above theirs."}, "in_ωB97M-V": {"dipole_moment_D": 3.24, "mean_polarisability_Å³": 7.79}, "atoms_in_ωB97X-D3(BJ)_Å": "Pd 0.000 0.000 0.000; F -2.783 1.480 0.576; P -2.089 0.273 -0.155; F -3.069 -0.848 0.349; F -2.752 0.493 -1.563", "run_times": ["ωB97X-D3(BJ) relaxations of a neutral species, with its vibrations, and its single points in four functionals and with spin–orbit coupling, and its ions at that structure, its Hartree–Fock orbitals and its dipole in small fields, in PySCF (5 atoms): 307 s on 4 vCPUs (AMD EPYC).", "ωB97X-D3(BJ) single points of a neutral and its cation, with the neutral's Hartree–Fock orbitals and G0W0 levels, in PySCF (5 atoms): 42 s on 4 vCPUs (AMD EPYC)."]}